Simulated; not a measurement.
{"formula": "BP", "space_group": "F-43m", "property": "the elastic constants, and the bulk, shear and Young's moduli", "method": {"name": "small strains, starting from the crystal as relaxed in MS2", "program": "VASP 6.6.1", "run_in": "MS2", "as_run": ["VASP strained the relaxed crystal, in MS2."], "in_general": "The cell is strained slightly along each independent direction, its atoms are relaxed, and the elastic constants are read from the stresses, in the ground state's own method and magnetic order. The moduli are Hill's means for a dense polycrystal at 0 K. They say how a perfect crystal gives at first, and nothing of when it yields or breaks. Our DFT code, VASP or ABINIT gives the forces and stresses, and our own scripts fit the constants to them. Outside our DFT code they also relax the atoms, and they correct VASP's stress for its cutoff."}, "notes": ["VASP strained the relaxed crystal, in MS2."], "structure": {"cell": {"a": 4.523}, "sites": [["B", "4a", 0, 0, 0], ["P", "4c", 0.25, 0.25, 0.25]], "relaxed_in": "MS2", "starting_structure": "a measured one from the Crystallography Open Database"}, "values": {"bulk_modulus_in_GPa": 177, "shear_modulus_in_GPa": 178, "Young's_modulus_in_GPa": 399}, "notes_on_the_results": {"notes": ["Elastic constants in GPa (atoms relaxed under strains of about 1%): C₁₁ = 370, C₁₂ = 79.9, C₄₄ = 204.", "A polycrystal, by Hill's mean: bulk modulus 177 GPa, shear modulus 178 GPa, Young's modulus 399 GPa, Poisson's ratio 0.12."]}, "run_times": {"this_calculation": ["The learned potential PET-OMat, finite-difference Hessian to precondition DFT's relaxation, 2 runs (2 atoms): 9 s each on 4 vCPUs (AMD EPYC).", "VASP, MS2 relaxation in a fixed cell for the elastic constants, 2 runs (2 atoms, 9×9×9 k-mesh, 3 steps): 27 to 28 s each on 4 vCPUs (AMD EPYC).", "Together these used 4.9 vCPU-minutes."]}}